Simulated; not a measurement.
{"title": "HF splitting its H–F bond over InF and O, with H₂O as the proton's relay, on fluorinated bixbyite In₂O₃(111), with 3.4 bridging F per nm², at site 2", "sort": "a cation's further halogenation", "process": "chemical etching, by neutral molecules or atoms in a vacuum, with no ions, light or solvent", "equation": "*InF + *O + HF(g) + H₂O(g) → *InF–F + *O–H + H₂O(g)", "notation": "A star marks an atom that is bound to the rest of the solid, a dot a dangling bond, and (g) one molecule or atom in the gas. A cation is written with every halogen that touches it, shared ones included, and without its other anions, so that isn't its valence.", "surface": "fluorinated bixbyite In₂O₃(111), with 3.4 bridging F per nm².", "molecules": ["HF, hydrogen fluoride", "H₂O, water"], "series": [{"series": "A molecule parts over two of the surface's atoms (the etchant: HF; the surface: fluorinated bixbyite In₂O₃(111), with 3.4 bridging F per nm²; the site: 2; the cation's halogens: F; the atoms to which its halves are drawn: In and O)", "what_changes": "the proton's relay", "here": "H₂O"}, {"series": "A molecule parts over two of the surface's atoms (the etchant: HF; the proton's relay: H₂O; the cation's halogens: F; the atoms to which its halves are drawn: a cation and O)", "what_changes": "the surface and its site", "here": "fluorinated bixbyite In₂O₃(111), with 3.4 bridging F per nm²; site 2, In and O"}], "method": {"slab": "The slab was cut from the bulk crystal, with 3 trilayers, of which the lowest is held. Some of the top layer's O were each exchanged for two F, at places that were sought with the learned potential PET-MAD and ranked in r²SCAN+rVV10. Its back has the same ending, which is held too. For this record DFT relaxed all but the 43 held atoms of the slab's 126 (In₄₈O₆₆F₁₂), in a periodic cell of 14.32 by 14.32 Å at 120° (1.78 nm²) that is 25 Å high. The cell's sides and the held atoms' places were set beforehand, with our DFT code, another plane-wave PAW code.", "dft": "Plane-wave PAW DFT in VASP 6.6.1, with a cutoff of 500 eV, the Γ point alone, Gaussian smearing of 0.01 eV and a dipole correction. Each gas is one molecule in a box, at the same cutoff. The PAW datasets are VASP's F_GW_new, H_GW, In_d and O_GW_new, whose projectors are applied in real space on slabs. Structures were converged on r²SCAN+rVV10's own forces, to 0.03 eV/Å unless a doubt says otherwise, by our optimiser, in which a learned potential only chooses the next point. Each energy is then a single point from a fresh start, with its total moment held at a whole number. Where a closed shell on a slab had orbitals that polarise easily, or a narrow gap, a start with opposed moments was tried too, and a triplet if that won, if the gap was narrow or, in r²SCAN+rVV10, if one atom had filled and empty levels close together. A molecule with a small gap was tried at other total moments. Other methods began from r²SCAN+rVV10's moments, and on a slab kept an open shell's total. The lowest state is given, and that search can miss a lower one. The values in HSE06-D3(BJ), rev-vdW-DF2 and RPBE are such single points on r²SCAN+rVV10's structures, and not those methods' own minima or saddles. RPBE has no dispersion term, so can put a state that dispersion binds, as it does a large adsorbed molecule, far too high. Short launches in RPBE start each run, seed its spins, and print the charges of r²SCAN+rVV10's orbitals, which they then hold still. Their energies and forces, of which VASP can warn, aren't used. HSE06's exact exchange is on VASP's coarser grid (PRECFOCK = Fast), which by an estimate puts about 1% of such cases off by 0.02 to 0.05 eV, or over 10% of a small value.", "search": "Paths were searched with the potential PET-MAD (PET-MAD-S 1.6, learned from r²SCAN without spin), with D3(BJ) added. From 5 choices of reacting atoms it relaxed 179 poses with the bonds half made, tried to climb from 26 of them to saddles, and drove the bonds from 16 other starts, and found 23 paths, repeats included. One of the lowest paths was then tried in DFT. A lower path, or another reaction altogether, may exist. Any barrier between the gas and the path's start wasn't searched for in DFT. Beside those counts, a second search from 40 new starts, with another learned potential, offered DFT two further paths. The lowest product was also sought by a second search, from new starts.", "zero_point_terms": "They are harmonic, from the vibrations of 14 atoms at and around the reacting bonds, with all the others held. DFT's are from central differences of 0.03 Å, which soften the turning of an X–H, so that a free H₂'s or HF's reads up to about 200i cm⁻¹. "}, "known_errors": ["This sort of step hasn't been checked against measurements. Where 17 saddles from the same search were set against experiments, mostly for small molecules on silicon and metals, r²SCAN+rVV10's energy from the gas was off by 0.38 eV on average (70% of their mean size), and too low in 16. These checks, and any counts of repeated searches, are from calculations in our DFT code, another code. The quickest 26 of 28 steps that were searched afresh in both codes had the same sort of outcome, though in one a search found only a part of the path. Their r²SCAN+rVV10 barriers and other energies differed by a mean 0.018 eV (under 2%), and by at most 0.05 eV but for two reaction energies (0.13 and 0.28 eV), whose searches probably found different products. The other 2 weren't compared.", "In a random 44 steps with a whole barrier, a harder search from another seed moved that by a mean 0.04 eV (3%), and lowered no highest saddle by over 0.05 eV, but in two it found only a barrier 0.3 or 0.5 eV (5 or 48%) higher. Of eight with a partial or stray path, it lowered one by 1.05 eV (75% of those barriers' mean). Of 11 with no barrier, it gave a saddle in one. ", "Energies are electronic ones, extrapolated to no smearing, with no zero-point, thermal or entropy terms and no spin–orbit coupling. They hold for this slab and coverage, and the slab's size wasn't varied for this case."], "doubts": ["Some of these results are doubtful; see the notes after them."], "reacting_bonds": {"mechanism_searched": "The molecule's F goes to In. Its H goes to O. The proton goes by way of H₂O, which takes it and gives up one of its own.", "site_and_mechanism": "over two bonded atoms", "bonds_to_form": ["In103–F127", "O129–H128", "O115–H130"], "bonds_to_break": ["F127–H128", "O129–H130"], "bonds_free_to_break_or_stay": ["In103–O115"]}, "outcome": "No barrier was found along this path. DFT followed it downhill to the reacted state. It starts 0.66 eV below the reactants apart, with the gas's nearest atom 2.4 Å from one of the surface's. The gas can also stay whole, as the adsorbed complex, and the barrier from that is unknown. The step's largest rise is from the path's end to the products apart. The reacting atom loses a halogen on the way, and only regains one once the second molecule has left, so the path doesn't end in the named product.", "values": [{"quantity": "barrier from the path's start to its end"}, {"quantity": "largest rise, with further reactions", "definition": "Each method's own largest rise from one state to a later one, between the reactants and the products, among the states that it calculated. In r²SCAN+rVV10 it's from the path's end to the products apart. It isn't that of the equation as written, since other bonds have changed too (in the path's end, In103–F124 parted).", "eV": {"r²SCAN+rVV10": 0.52, "HSE06-D3(BJ)": 0.45, "rev-vdW-DF2": 0.49, "RPBE": 0.26}, "agreement": "The slab's 3 methods with dispersion span 0.07 eV, or 13% of r²SCAN+rVV10's value.", "zero_point_term_to_add_eV": {"r²SCAN+rVV10": -0.09}}, {"quantity": "adsorption energy", "definition": "The energy of the adsorbed complex less that of the reactants apart. It's negative where the gas binds, before it reacts. Only places near the reacting sites were searched.", "eV": {"r²SCAN+rVV10": -2.32, "HSE06-D3(BJ)": -2.15, "rev-vdW-DF2": -1.98, "RPBE": -1.11}, "agreement": "The slab's 3 methods with dispersion agree on the sign, and span 0.34 eV, or 15% of r²SCAN+rVV10's value. RPBE, without dispersion, has the same sign as r²SCAN+rVV10.", "zero_point_term_to_add_eV": {"r²SCAN+rVV10": 0.18}}, {"quantity": "reaction energy", "definition": "The energy of the products apart less that of the reactants apart. It's negative where the step releases energy. The surface after was relaxed from this path's end, and may not be in its lowest form.", "eV": {"r²SCAN+rVV10": -1.19, "HSE06-D3(BJ)": -1.09, "rev-vdW-DF2": -0.91, "RPBE": -0.47}, "agreement": "The slab's 3 methods with dispersion agree on the sign, and span 0.28 eV, or 24% of r²SCAN+rVV10's value. RPBE, without dispersion, has the same sign as r²SCAN+rVV10.", "zero_point_term_to_add_eV": {"r²SCAN+rVV10": 0.11}}, {"quantity": "reaction energy before anything leaves, with further reactions", "definition": "The energy of the path's end less that of the reactants apart. It isn't that of the equation as written, since other bonds have changed too (in the path's end, In103–F124 parted).", "eV": {"r²SCAN+rVV10": -1.7, "HSE06-D3(BJ)": -1.53, "rev-vdW-DF2": -1.4, "RPBE": -0.74}, "agreement": "The slab's 3 methods with dispersion agree on the sign, and span 0.30 eV, or 18% of r²SCAN+rVV10's value. RPBE, without dispersion, has the same sign as r²SCAN+rVV10.", "zero_point_term_to_add_eV": {"r²SCAN+rVV10": 0.2}}, {"quantity": "desorption energy of what leaves, with further reactions", "definition": "The energy of the products apart less that of the path's end. It includes the surface's relaxation afterwards, and no barrier to it was searched for. It isn't that of the equation as written, since other bonds have changed too (in the path's end, In103–F124 parted).", "eV": {"r²SCAN+rVV10": 0.52, "HSE06-D3(BJ)": 0.45, "rev-vdW-DF2": 0.49, "RPBE": 0.26}, "agreement": "The slab's 3 methods with dispersion agree on the sign, and span 0.07 eV, or 13% of r²SCAN+rVV10's value. RPBE, without dispersion, has the same sign as r²SCAN+rVV10.", "zero_point_term_to_add_eV": {"r²SCAN+rVV10": -0.09}}], "notes": ["A separate search over sites and conformers found no product of this equation alone that lies more than 0.05 eV below this path's."], "states": {"about": "All of these are r²SCAN+rVV10's, unless a key names another method. An atom's number is its place in the cell, and a bonded neighbour is any atom within about 1.3 times the sum of the covalent radii, which at a saddle can be a mere contact. Energies count from the surface before the step, with any arriving gas far away. Stiff vibrations are the harmonic ones above 1300 cm⁻¹, of the atoms around the reacting bonds alone. A slab's gap and edges are those of the whole thin slab at its k-points, surface states and underside included, so they aren't the material's own. Where a molecule has no bound empty level, its LUMO is a state of its box. The dipole is the whole cell's, and is positive where its positive end is on top. Bader's charges are from VASP's smooth valence density, in basins that critic2 found, and in tests lay up to 0.23 e from those of our DFT code (about 6% of Si's, and 10% of H's). ", "in_order": [{"state": "the surface before the step", "is": "a minimum", "lengths_Å": {"In103–O115": 2.2}, "bonded_neighbours_Å": {"In103": "O112 2.15, O88 2.16, O115 2.20, O79 2.25, O93 2.27, F124 2.28", "O115": "In106 2.13, In108 2.14, In103 2.20"}, "bader_charges_e": {"In103": 1.97, "O115": -1.24}, "gap_eV": {"r²SCAN+rVV10": 1.73, "HSE06-D3(BJ)": 2.7}, "band_edges_from_the_vacuum_eV": {"r²SCAN+rVV10": {"highest_filled": -7.26, "lowest_empty": -5.52}, "HSE06-D3(BJ)": {"highest_filled": -7.98, "lowest_empty": -5.27}}, "dipole_e_Å": -0.01}, {"state": "the first arriving gas", "is": "a molecule of HF", "lengths_Å": {"F127–H128": 0.92}, "stiff_vibrations_per_cm": [4055], "bonded_neighbours_Å": {"F127": "H128 0.92", "H128": "F127 0.92"}, "bader_charges_e": {"F127": -0.77, "H128": 0.77}, "homo_lumo_gap_eV": {"r²SCAN+rVV10": 9.72, "HSE06-D3(BJ)": 10.73}}, {"state": "the second arriving gas", "is": "a molecule of H₂O", "lengths_Å": {"O129–H130": 0.96}, "stiff_vibrations_per_cm": [1629, 3778, 3882], "bonded_neighbours_Å": {"O129": "H130 0.96, H131 0.96", "H130": "O129 0.96"}, "bader_charges_e": {"O129": -1.25, "H130": 0.62}, "homo_lumo_gap_eV": {"r²SCAN+rVV10": 7.19, "HSE06-D3(BJ)": 7.95}}, {"state": "the adsorbed complex", "is": "a minimum off the path, the lowest that was found with the gas whole, which may lie at another site", "energy_eV": -2.32, "lengths_Å": {"O129–H128": 5.03, "F127–H128": 1.04, "O129–H130": 0.97, "F127–In97": 2.23, "O129–In96": 2.25}, "stiff_vibrations_per_cm": [1622, 2033, 3140, 3748], "bonded_neighbours_Å": {"In96": "O95 2.11, O112 2.14, O93 2.20, O73 2.25, O129 2.25, O90 2.27", "In97": "O113 2.11, O94 2.12, O95 2.20, O72 2.26, O92 2.27, F127 2.23", "F127": "H128 1.04, In97 2.23", "H128": "F127 1.04, F126 1.27", "O129": "H130 0.97, H131 1.00, In96 2.25", "H130": "O129 0.97"}, "bader_charges_e": {"In96": 1.94, "In97": 1.95, "F127": -0.79, "H128": 0.76, "O129": -1.3, "H130": 0.65, "sum over the atoms from the gas": 0.03}, "gap_eV": {"r²SCAN+rVV10": 1.75, "HSE06-D3(BJ)": 2.71}, "dipole_e_Å": 0.12, "other_bonds_since_the_reactants": "In96–O129, In97–F127 and F126–H128 formed"}, {"state": "the path's start", "is": "no minimum, but the point from which DFT's free relaxation began, as the potential's search placed it", "energy_eV": -0.66, "lengths_Å": {"In103–F127": 3.93, "O129–H128": 1.64, "O115–H130": 2.38, "F127–H128": 0.95, "O129–H130": 0.97, "In103–O115": 2.24}}, {"state": "the path's end", "is": "a minimum", "energy_eV": -1.7, "lengths_Å": {"In103–F127": 2.03, "O129–H128": 0.99, "O115–H130": 1.01, "F127–H128": 1.62, "O129–H130": 1.61, "In103–O115": 2.62}, "stiff_vibrations_per_cm": [1631, 2960, 3290, 3831], "bonded_neighbours_Å": {"In103": "F127 2.03, O112 2.12, O88 2.14, O93 2.19, O79 2.26", "O115": "H130 1.01, In108 2.17, In106 2.18", "F127": "In103 2.03", "H128": "O129 0.99", "O129": "H131 0.96, H128 0.99", "H130": "O115 1.01"}, "bader_charges_e": {"In103": 1.98, "O115": -1.33, "F127": -0.76, "H128": 0.7, "O129": -1.32, "H130": 0.69}, "gap_eV": {"r²SCAN+rVV10": 1.76, "HSE06-D3(BJ)": 2.73}, "dipole_e_Å": 0.05, "other_bonds_since_the_reactants": "In98–F124 formed, and In103–F124 parted"}, {"state": "the surface after the step", "is": "a minimum", "lengths_Å": {"In103–F127": 2.04, "O115–H130": 1.0, "In103–O115": 3.17}, "stiff_vibrations_per_cm": [3019], "bonded_neighbours_Å": {"In103": "F127 2.04, F124 2.50, O93 2.13, O88 2.14, O112 2.14, O79 2.29", "O115": "H130 1.00, In108 2.12, In106 2.12", "F127": "In103 2.04", "H130": "O115 1.00"}, "bader_charges_e": {"In103": 1.98, "O115": -1.31, "F127": -0.74, "H130": 0.68}, "gap_eV": {"r²SCAN+rVV10": 1.76, "HSE06-D3(BJ)": 2.73}, "band_edges_from_the_vacuum_eV": {"r²SCAN+rVV10": {"highest_filled": -7.43, "lowest_empty": -5.66}, "HSE06-D3(BJ)": {"highest_filled": -8.15, "lowest_empty": -5.42}}, "dipole_e_Å": -0.19, "other_bonds_since_the_reactants": "In98–F124 formed"}, {"state": "the leaving gas", "is": "a molecule of H₂O", "lengths_Å": {"O129–H128": 0.96}, "stiff_vibrations_per_cm": [1635, 3786, 3890], "bonded_neighbours_Å": {"H128": "O129 0.96", "O129": "H131 0.96, H128 0.96"}, "bader_charges_e": {"H128": 0.62, "O129": -1.25}, "homo_lumo_gap_eV": {"r²SCAN+rVV10": 7.19, "HSE06-D3(BJ)": 7.96}}]}, "structures": {"about": "Positions in Å of the reacting groups and the atoms that hold them, with the vacuum along +z. The minima and saddles are r²SCAN+rVV10's. The slab is periodic in its plane, so two bonded atoms may be printed a cell apart.", "the path's start": "O79 10.83 5.93 11.17; O88 9.01 7.44 12.53; O93 12.44 7.62 12.86; In103 10.64 6.35 13.41; In106 7.26 6.28 13.50; In108 8.95 2.95 13.50; O112 12.29 5.05 13.78; O115 8.92 5.04 14.04; F124 10.21 8.19 14.66; F127 10.62 6.17 17.34; H128 9.88 5.59 17.45; O129 8.60 4.57 17.30; H130 8.47 4.67 16.34; H131 7.77 4.82 17.71", "the path's end": "O79 10.83 5.92 11.22; O88 9.10 7.40 12.73; O93 12.50 7.58 12.86; In103 10.80 6.32 13.44; In106 7.21 6.35 13.52; In108 8.91 2.75 13.45; O112 12.40 4.96 13.77; O115 8.71 4.85 14.01; F124 10.66 9.12 14.56; F127 10.44 6.54 15.43; H128 9.90 5.34 16.37; O129 9.32 4.55 16.53; H130 8.82 4.79 15.01; H131 8.76 4.76 17.28"}, "notes_on_the_results": {"doubts": ["By the path's end, In103–F124 parted too. The equation doesn't show that, and the energies include it."]}, "run_times": ["search for the step's paths with the learned potential PET-MAD and D3(BJ) (131 atoms): 5,105 s on 16 vCPUs (AMD EPYC).", "starts for a second search with the learned potential PET-MAD and D3(BJ) (131 atoms): 626 s on 8 vCPUs (AMD EPYC).", "searches for saddles and their ends with a learned potential, and not DFT (131 atoms): 89 s on one shared H100.", "single points on a second search's paths with the learned potential PET-MAD and D3(BJ) (131 atoms): 243 s on 4 vCPUs (AMD EPYC).", "r²SCAN+rVV10 relaxation in VASP, with the learned potential PET-MAD choosing the steps, 9 runs (126 to 131 atoms): 1,007 to 1,919 s each on 32 vCPUs (AMD EPYC, Intel Xeon).", "r²SCAN+rVV10 single point in VASP, after a rough start in RPBE, 11 runs (126 to 131 atoms): 546 to 1,073 s each on 32 vCPUs (AMD EPYC, Intel Xeon).", "r²SCAN+rVV10 relaxation of a molecule in VASP, with the learned potential PET-MAD choosing the steps, 3 runs (2 to 3 atoms): 79 to 112 s each on 8 vCPUs (AMD EPYC).", "r²SCAN+rVV10 single point of a molecule in VASP, after a rough start in RPBE, 3 runs (2 to 3 atoms): 91 to 116 s each on 8 vCPUs (AMD EPYC).", "r²SCAN+rVV10 search for saddles and their ends in VASP, with the learned potential PET-MAD choosing the steps (131 atoms): 3,235 s on 32 vCPUs (AMD EPYC).", "search for the lowest product with the learned potential PET-MAD and D3(BJ), 2 runs (128 to 131 atoms): 298 to 336 s each on 16 vCPUs (Intel Xeon).", "first guesses at the step's saddles with the learned potential PET-MAD and D3(BJ) (128 atoms): 286 s on 16 vCPUs (Intel Xeon).", "relaxations with a learned potential, and not DFT (128 atoms): 44 s on one shared H100.", "checks of the proposed structures with the learned potential PET-MAD and D3(BJ) (128 atoms): 19 s on 8 vCPUs (Intel Xeon).", "rev-vdW-DF2 single point of a molecule in VASP, after a rough start in RPBE, 3 runs (2 to 3 atoms): 34 to 38 s each on 8 vCPUs (AMD EPYC, Intel Xeon).", "RPBE single point of a molecule in VASP, after a rough start in RPBE, 3 runs (2 to 3 atoms): 19 to 20 s each on 8 vCPUs (AMD EPYC, Intel Xeon).", "HSE06-D3(BJ) single point of a molecule in VASP, after a rough start in RPBE, 3 runs (2 to 3 atoms): 25 to 30 s each on 8 vCPUs (AMD EPYC, Intel Xeon).", "rev-vdW-DF2 single point in VASP, after a rough start in RPBE, 4 runs (126 to 131 atoms): 553 to 769 s each on 16 vCPUs (AMD EPYC).", "RPBE single point in VASP, after a rough start in RPBE, 4 runs (126 to 131 atoms): 500 to 1,048 s each on 16 vCPUs (AMD EPYC, Intel Xeon).", "HSE06-D3(BJ) single point in VASP, after a rough start in RPBE, 4 runs (126 to 131 atoms): 1,670 to 4,763 s each on 32 vCPUs (AMD EPYC, Intel Xeon).", "r²SCAN+rVV10 force constants by finite differences in VASP, 4 runs (126 to 131 atoms): 10,785 to 17,127 s each on 32 vCPUs (AMD EPYC).", "r²SCAN+rVV10 force constants by finite differences in VASP, 3 runs (2 to 3 atoms): 263 to 453 s each on 8 vCPUs (AMD EPYC, Intel Xeon)."]}